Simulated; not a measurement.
{"formula": "TbNi2Ge2", "space_group": "I4/mmm", "property": "plasma frequency and Fermi velocity", "method": {"name": "r²SCAN", "program": "Our DFT code and BoltzTraP2 26.3.1", "known_error": "In our tests on 28 metals, its plasma frequencies missed the measured ones by 13% in the median and were mostly too high, most of all in the magnets Fe and FeSn, at 1.7 and 2.6 times the measured."}, "notes": ["BoltzTraP2 interpolated the bands from 264 irreducible k-points. The sums over the Fermi surface are at 300 K, without spin–orbit coupling. The plasma frequency is Drude's, unscreened. All electrons are taken to have one mean free path λ, which isn't calculated. Correlations that make electrons heavier are left out.", "The remaining notes are on the crystal's structure and ground state.", "Tb is calculated as trivalent, with its 4f electrons held in the core, so their moment and levels are left out. Its PAW file is pslibrary's, regenerated with an added f projector that was set by agreement with VASP."], "structure": {"cell": {"a": 4.046, "c": 9.722}, "sites": [["Tb", "2a", 0, 0, 0], ["Ni", "4d", 0, 0.5, 0.25], ["Ge", "4e", 0, 0, 0.3703]], "relaxed_in": "r²SCAN", "starting_structure": "a calculated one from the Materials Project"}, "values": {"plasma_frequency_eV": 4.91, "rms_fermi_velocity_1e5_m_per_s": 4.93, "resistivity_times_mean_free_path_1e-16_ohm_m2": 11.2, "lowest_plasma_frequency_eV": 4.42, "highest_plasma_frequency_eV": 5.76, "resistivity_times_mean_free_path_along_best_axis_1e-16_ohm_m2": 9.15, "resistivity_times_mean_free_path_along_worst_axis_1e-16_ohm_m2": 12.5}, "ground_state": {"method": "r²SCAN", "program": "our DFT code", "energy_above_hull_meV_per_atom": 0, "magnetic_order_without_4f_moments": "none"}, "notes_on_the_results": {"notes": ["The plasma frequency is 4.42 eV in the ab plane and 5.76 along c, with a root mean square of 4.91. On their own k-mesh, these sums have 0.60 states per eV and atom at the Fermi level.", "The resistivity times λ is 12.5 × 10⁻¹⁶ Ω m² in the ab plane and 9.15 along c, with a harmonic mean of 11.2."]}, "run_times": {"this_property": ["Our DFT code, r²SCAN single point with band energies, 3 runs (5 atoms, 576 k-points): from 13 s (bands at 320 k-points) to 20 s (bands at 264 k-points) on 4 vCPUs, summing to 50 s.", "BoltzTraP2, band interpolation and Boltzmann transport, 2 runs (5 atoms, 4 bands): 9 s (89 irreducible k-points) and 10 s (264 irreducible k-points) on 4 vCPUs (AMD EPYC).", "Together these used 4.6 vCPU-minutes."]}}